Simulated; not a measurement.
{"formula": "Rb2TlPuCl6", "space_group": "P2_1/c", "property": "Bader charges", "method": {"name": "r²SCAN+U (U = 1 eV on Pu), with Bader's analysis of the density", "program": "our DFT code", "known_error": "In our tests on over 100 crystals, our DFT code's and VASP's mean charges of an element differed by 0.01 e in the median, and by about 0.3 e at most, in perchlorates, where our DFT code's match a calculation with all the electrons."}, "notes": ["A Bader charge is not an oxidation state: in a salt it's usually smaller, and in an alloy it also counts how the atoms share the space.", "Our own script averages the atoms' charges, and gives any maximum of the density on a bond between two like atoms of a non-metal or metalloid to those atoms.", "The values leave out spin–orbit coupling.", "The remaining notes are on the crystal's structure and ground state.", "With spin–orbit coupling a gap in r²SCAN+U is usually too narrow, so it needn't be nearer the real one than the gap without.", "r²SCAN+U can choose the wrong magnetic order, or give one to a crystal that really has none."], "caution": "The crystal's structure or ground state is in some doubt; see the notes after the results.", "structure": {"cell": {"a": 7.667, "b": 8.243, "c": 13.08, "beta": 123.18}, "sites": [["Rb", "4e", 0.213, 0.0764, 0.7441], ["Tl", "2a", 0, 0, 0], ["Pu", "2d", 0.5, 0, 0.5], ["Cl", "4e", 0.1568, 0.1775, 0.4473], ["Cl", "4e", 0.2617, 0.7247, 0.4299], ["Cl", "4e", 0.3924, 0.0527, 0.2671]], "relaxed_in": "r²SCAN+U (U = 1 eV on Pu)", "starting_structure": "a calculated one from the Alexandria database"}, "values": {"mean_charges_e": {"Rb": 0.88, "Tl": 0.76, "Pu": 2.06, "Cl": -0.76}, "mean_basin_volumes_Å3": {"Rb": 29.7, "Tl": 32.7, "Pu": 20.4, "Cl": 37.0}}, "ground_state": {"method": "r²SCAN+U", "program": "our DFT code", "energy_above_hull_meV_per_atom": 24, "magnetic_order": "ferromagnetic", "kind_of_order_is_decided_in_this_method": false}, "notes_on_the_results": {"notes": ["The basins leave out 3% of the cell, where the density is under 0.001 electrons per bohr³.", "The remaining notes are on the crystal's structure and ground state.", "The ground state's moments on plutonium are the spins alone, without the orbital moments that spin–orbit coupling brings. The real moments on plutonium, and their order, may be quite different, or they may vanish.", "The magnetic order is undecided, since the lowest states are too close to rank with confidence. The spins lie 7.7 Å or more apart and hardly couple, so they would be paramagnetic at all but the lowest temperatures."]}, "run_times": {"this_property": ["Our DFT code, r²SCAN+U single point with Bader charges (20 atoms, 60 k-points, spin-polarised): 2.1 min on 16 vCPUs (Intel Xeon)."]}}